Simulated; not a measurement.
{"formula": "Ca3Au8Sn", "space_group": "R3m", "property": "electric field gradients and quadrupole couplings", "method": {"name": "r²SCAN", "program": "dft", "known_error": "These runs use's own PAW data, which differ from the ground state's."}, "notes": ["The gradients are for atoms at rest. Vzz is the tensor's principal value of largest size. A coupling is the size of eQVzz/h, for the isotope's tabulated quadrupole moment Q (Stone, IAEA, INDC(NDS)-0833, 2021). A site's number counts its element's sites in the structure's order.", "Spin–orbit coupling is left out, which can move the gradients at and beside Au and Sn. In our tests it moved some heavy elements' by next to nothing, and Bi's in Bi₂Se₃ by over half."], "caution": "Some of these results are doubtful; see the notes after them.", "structure": {"cell": {"a": 5.593, "c": 27.901}, "sites": [["Ca", "3a", 0, 0, 0], ["Ca", "3a", 0, 0, 0.129], ["Ca", "3a", 0, 0, 0.5147], ["Au", "3a", 0, 0, 0.3188], ["Au", "3a", 0, 0, 0.8186], ["Au", "9b", 0.1652, 0.8348, 0.404], ["Au", "9b", 0.1683, 0.8317, 0.9001], ["Sn", "3a", 0, 0, 0.6366]], "relaxed_in": "r²SCAN", "starting_structure": "a calculated one from the Alexandria database"}, "values": {"sites": {"Ca1": {"Vzz_1e21_V_per_m2": 0.39, "asymmetry": 0.0, "isotope": "43Ca", "quadrupole_coupling_size_MHz": 0.386, "highest_NQR_line_MHz": 0.083}, "Ca2": {"Vzz_1e21_V_per_m2": -0.43, "asymmetry": 0.0, "isotope": "43Ca", "quadrupole_coupling_size_MHz": 0.429, "highest_NQR_line_MHz": 0.092}, "Ca3": {"Vzz_1e21_V_per_m2": 0.2, "asymmetry": 0.0, "isotope": "43Ca", "quadrupole_coupling_size_MHz": 0.196, "highest_NQR_line_MHz": 0.042}, "Au1": {"Vzz_1e21_V_per_m2": -19.5, "asymmetry": 0.0, "Vzz_axis": "along c", "isotope": "197Au", "quadrupole_coupling_size_MHz": 258, "highest_NQR_line_MHz": 129}, "Au2": {"Vzz_1e21_V_per_m2": -26.3, "asymmetry": 0.0, "Vzz_axis": "along c", "isotope": "197Au", "quadrupole_coupling_size_MHz": 347, "highest_NQR_line_MHz": 174}, "Au3": {"Vzz_1e21_V_per_m2": -21.1, "asymmetry": 0.27, "Vzz_axis": "at 36° to its shortest bond (to Au)", "isotope": "197Au", "quadrupole_coupling_size_MHz": 279, "highest_NQR_line_MHz": 141}, "Au4": {"Vzz_1e21_V_per_m2": -24.3, "asymmetry": 0.03, "Vzz_axis": "at 33° to its shortest bond (to Au)", "isotope": "197Au", "quadrupole_coupling_size_MHz": 321, "highest_NQR_line_MHz": 161}, "Sn": {"Vzz_1e21_V_per_m2": 1.1, "asymmetry": 0.0}}}, "ground_state": {"method": "r²SCAN", "program": "dft", "energy_above_hull_meV_per_atom": 85, "magnetic_order": "none"}, "notes_on_the_results": {"notes": ["By Löwdin's projections in the DFT code, Au2's d orbitals hold 9.71 electrons, and dxy + dx²−y² − (dxz + dyz)/2 − dz² is +0.03, with z along the axis of Vzz; Au3's d orbitals hold 9.70 electrons, and dxy + dx²−y² − (dxz + dyz)/2 − dz² is +0.02, with z along the axis of Vzz; Au4's d orbitals hold 9.70 electrons, and dxy + dx²−y² − (dxz + dyz)/2 − dz² is +0.02, with z along the axis of Vzz. These counts move charge from anions to cations, so they compare only between sites with like neighbours, and to about 0.03 electron. A positive imbalance makes Vzz more positive, but uneven p orbitals, which aren't counted, often outweigh it.", "The gradient at Au1, Au2, Au3 and Au4 is less sure than the known error says. Those of linear gold(I) were 11 to 38% too small, and those of square-planar gold(III) up to 1.9 mm/s off, most of all where the measured one is near zero.", "At Ca1, Ca2, Ca3 and Sn, a coarser mesh of k-points may change the gradient by up to a quarter, or by 0.04 × 10²¹ V/m² where it is small."]}, "run_times": {"this_property": ["r²SCAN single point with electric field gradients (12 atoms, 864 k-points): 2.1 min on 4 vCPUs (Intel Xeon).", "r²SCAN single point with electric field gradients on a coarser k-mesh as a check (12 atoms, 392 k-points): 75 s on 4 vCPUs (Intel Xeon).", "r²SCAN single point (12 atoms, 392 k-points): 91 s on 4 vCPUs (Intel Xeon).", "Together these used 20 vCPU-minutes."]}}